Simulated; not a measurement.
{"formula": "La3InSb", "space_group": "Fmmm", "property": "plasma frequency and Fermi velocity", "method": {"name": "r²SCAN+rVV10", "program": "The DFT code and BoltzTraP2 26.3.1", "known_error": "In our tests on 28 metals, its plasma frequencies missed the measured ones by 13% in the median and were mostly too high, most of all in the magnets Fe and FeSn, at 1.7 and 2.6 times the measured."}, "notes": ["BoltzTraP2 interpolated the bands from 3736 irreducible k-points. The sums over the Fermi surface are at 300 K, without spin–orbit coupling. The plasma frequency is Drude's, unscreened. All electrons are taken to have one mean free path λ, which isn't calculated. Correlations that make electrons heavier are left out.", "These are the figures of the magnetic order that is given, and can change much with that order.", "The remaining notes are on the crystal's structure and ground state.", "r²SCAN+rVV10 can give a metal moments that are too large, or that the real one lacks, and can choose the wrong order."], "caution": "The crystal's structure or ground state is in some doubt; see the notes after the results.", "values": {"plasma_frequency_eV": 1.71, "rms_fermi_velocity_1e5_m_per_s": 2.7, "resistivity_times_mean_free_path_1e-16_ohm_m2": 49.3, "lowest_plasma_frequency_eV": 1.39, "highest_plasma_frequency_eV": 1.92, "resistivity_times_mean_free_path_along_best_axis_1e-16_ohm_m2": 41.9, "resistivity_times_mean_free_path_along_worst_axis_1e-16_ohm_m2": 65.4, "spin_polarisation_of_current_percent": -4}, "structure": {"cell": {"a": 7.654, "b": 9.831, "c": 16.99}, "sites": [["La", "8i", 0, 0, 0.1877], ["La", "16m", 0, 0.1855, 0.4044], ["In", "8g", 0.1878, 0, 0], ["Sb", "8f", 0.25, 0.25, 0.25]], "relaxed_in": "r²SCAN+rVV10", "starting_structure": "a calculated one from the Alexandria database"}, "ground_state": {"method": "r²SCAN+rVV10", "program": "dft", "energy_above_hull_meV_per_atom": 91, "magnetic_order": "ferromagnetic", "kind_of_order_is_decided_in_this_method": false}, "notes_on_the_results": {"notes": ["The plasma frequency is 1.92 eV along a, 1.78 along b and 1.39 along c, with a root mean square of 1.71.", "The resistivity times λ is 41.9 × 10⁻¹⁶ Ω m² along a, 46.1 along b and 65.4 along c, with a harmonic mean of 49.3.", "The mean plasma frequency is 1.19 eV for the majority spin and 1.23 eV for the minority spin, which add in squares. In these sums the two spins have 0.32 and 0.18 states per eV and atom, with root-mean-square velocities of 2.34 and 3.24 × 10⁵ m/s. With one relaxation time, the current's spin polarisation is 4%, in favour of the minority spin.", "The remaining notes are on the crystal's structure and ground state.", "The crystal's relaxation began in space group C2/m with 10 atoms in the primitive cell, and ended within 0.03 Å of the higher symmetry of space group Fmmm.", "The magnetic order is undecided, since the lowest states are too close to rank with confidence."]}, "run_times": {"this_property": ["r²SCAN+rVV10 single point with band energies, 13 runs (10 atoms, 360 k-points, spin-polarised): from 46 s (bands at 202 k-points) to 2.1 min (bands at 934 k-points) on 16 vCPUs, summing to 17 min.", "BoltzTraP2, band interpolation and Boltzmann transport, 4 runs (10 atoms, 15 bands): from 3 s (72 irreducible k-points) to 9 s (1,330 irreducible k-points) on 4 vCPUs (Intel Xeon), summing to 19 s.", "BoltzTraP2, band interpolation and Boltzmann transport (10 atoms, 15 bands, 3,736 irreducible k-points): 36 s on 32 vCPUs (AMD EPYC).", "Together these used 4.9 vCPU-hours."]}}